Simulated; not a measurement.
{"formula": "NiPtPoO6", "space_group": "P4_2nm", "property": "Bader charges", "method": {"name": "r²SCAN+U (U = 2.4 eV on Ni), with Bader's analysis of the density", "program": "our DFT code", "known_error": "In our tests on over 100 crystals, our DFT code's and VASP's mean charges of an element differed by 0.01 e in the median, and by about 0.3 e at most, in perchlorates, where our DFT code's match a calculation with all the electrons."}, "notes": ["Sites are numbered by element in the order of the structure's list, and are given only where an element's atoms differ by 0.05 e or more.", "A Bader charge is not an oxidation state: in a salt it's usually smaller, and in an alloy it also counts how the atoms share the space.", "Our own script averages the atoms' charges, and gives any maximum of the density on a bond between two like atoms of a non-metal or metalloid to those atoms.", "Electrons between the atoms, as in an electride, count as an atom's unless the density has a maximum there.", "The values leave out spin–orbit coupling.", "The remaining notes are on the crystal's structure and ground state.", "Nearly all the compounds of Po from which the hull is built are copies of like elements' compounds, so a missing competing phase is likelier than usual.", "r²SCAN+U can choose the wrong magnetic order, or give one to a crystal that really has none."], "caution": "The crystal's structure or ground state is in some doubt; see the notes after the results.", "structure": {"cell": {"a": 4.676, "c": 9.525}, "sites": [["Ni", "2a", 0, 0, 0], ["Pt", "2a", 0, 0, 0.335], ["Po", "2a", 0, 0, 0.6695], ["O", "4c", 0.1988, 0.1988, 0.8393], ["O", "4c", 0.1942, 0.1942, 0.4946], ["O", "4c", 0.1843, 0.1843, 0.1688]], "relaxed_in": "r²SCAN+U (U = 2.4 eV on Ni)", "starting_structure": "a guess, made by putting other elements into another crystal's structure, with its cell estimated from like compounds, by learned potentials and a fit to DFT's volumes"}, "values": {"mean_charges_e": {"Ni": 1.44, "Pt": 1.77, "Po": 2.86, "O": -1.01}, "charges_of_unlike_sites_e": {"O1": -1.01, "O2": -0.98, "O3": -1.04}, "mean_basin_volumes_Å3": {"Ni": 8.4, "Pt": 12.2, "Po": 12.8, "O": 11.8}}, "ground_state": {"method": "r²SCAN+U", "program": "our DFT code", "energy_above_hull_meV_per_atom": 20, "magnetic_order": "antiferromagnetic"}, "notes_on_the_results": {"notes": ["The remaining notes are on the crystal's structure and ground state.", "The crystal comes out as a metal with its U, which suits insulators: a U favours moments, and an order of charges or orbitals that would open a gap can be missed.", "Spin–orbit coupling takes the ground state's density of states at the Fermi level from 0.13 to 0.23 per eV per atom."]}, "run_times": {"this_property": ["Our DFT code, r²SCAN+U single point with Bader charges (36 atoms, 216 k-points, spin-polarised): 5.2 min on 16 vCPUs (Intel Xeon)."]}}